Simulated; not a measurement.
{"formula": "WFeSi", "space_group": "Pnma", "property": "band gap", "method": {"name": "HSE06, without phonons or spin–orbit coupling", "program": "dft", "known_error": "In our tests HSE06 closed several narrow gaps, of up to 0.3 eV, and an optical one of 0.75 eV. A zero can also be false where the real crystal has a lower symmetry."}, "notes": ["The remaining notes are on the crystal's structure and ground state.", "r²SCAN puts the magnetic metals Cr, Fe and Co too low in energy beside many of their compounds, so one that has been made can seem unstable, most of all where that element is among its competing phases.", "r²SCAN can give a metal moments that are too large, or that the real one lacks, and can choose the wrong order."], "structure": {"cell": {"a": 6.239, "b": 3.398, "c": 7.278}, "sites": [["W", "4c", 0.0315, 0.25, 0.1635], ["Fe", "4c", 0.1389, 0.25, 0.5625], ["Si", "4c", 0.2679, 0.25, 0.8658]], "relaxed_in": "r²SCAN", "starting_structure": "a calculated one from the Open Quantum Materials Database"}, "values": {"band_gap_eV": 0.0}, "ground_state": {"method": "r²SCAN", "program": "dft", "energy_above_hull_meV_per_atom": 94, "band_gap_eV": 0.0, "band_gap_with_spin_orbit_eV": 0.0, "magnetic_order": "antiferromagnetic"}, "notes_on_the_results": {"notes": ["The remaining notes are on the crystal's structure and ground state.", "The crystal lies 94 meV per atom above another structure of this formula, one from our own calculations in space group Cmcm."]}, "run_times": {"this_property": ["HSE06 single point with band energies (12 atoms, 108 k-points, bands at 11 k-points, spin-polarised): 85 s on 16 vCPUs (AMD EPYC).", "HSE06 single point (12 atoms, 108 k-points, spin-polarised): 63 s on 16 vCPUs (AMD EPYC).", "Together these used 39 vCPU-minutes."]}}